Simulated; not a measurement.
{"formula": "Sc2(TeO3)3", "space_group": "P2_1/c", "property": "electric field gradients and quadrupole couplings", "method": {"name": "r²SCAN", "program": "dft", "known_error": "In our tests on 74 crystals, 83 quadrupole couplings of various elements lay typically 10% from the measured ones, and within 25% four times in five, though small ones can be far off."}, "notes": ["The gradients are for atoms at rest. Vzz is the tensor's principal value of largest size. A coupling is the size of eQVzz/h, for the isotope's tabulated quadrupole moment Q (Stone, IAEA, INDC(NDS)-0833, 2021). A site's number counts its element's sites in the structure's order.", "Spin–orbit coupling is left out, which can move the gradients at and beside Te. In our tests it moved some heavy elements' by next to nothing, and Bi's in Bi₂Se₃ by over half.", "The remaining notes are on the crystal's structure and ground state.", "A real form can lie above another if it is made at high pressure or temperature. DFT can also misrank two forms, as r²SCAN puts rutile above anatase, and hcp Co above bcc.", "The gap in r²SCAN is typically 20 to 30% too narrow, by our tests."], "caution": "Some of these results are doubtful; see the notes after them.", "values": {"sites": {"Sc1": {"Vzz_1e21_V_per_m2": -2.18, "asymmetry": 0.66, "Vzz_axis": "at 83° to its shortest bond (to O)", "isotope": "45Sc", "quadrupole_coupling_size_MHz": 11.6, "highest_NQR_line_MHz": 2.37}, "Sc2": {"Vzz_1e21_V_per_m2": -1.85, "asymmetry": 0.88, "Vzz_axis": "at 31° to its shortest bond (to O)", "isotope": "45Sc", "quadrupole_coupling_size_MHz": 9.86, "highest_NQR_line_MHz": 1.94}, "Te1": {"Vzz_1e21_V_per_m2": -47.1, "asymmetry": 0.21}, "Te2": {"Vzz_1e21_V_per_m2": -47.2, "asymmetry": 0.18}, "Te3": {"Vzz_1e21_V_per_m2": -44.9, "asymmetry": 0.05}, "O1": {"Vzz_1e21_V_per_m2": 9.11, "asymmetry": 0.23, "isotope": "17O", "quadrupole_coupling_size_MHz": 5.64, "highest_NQR_line_MHz": 1.67}, "O2": {"Vzz_1e21_V_per_m2": 10.0, "asymmetry": 0.08, "isotope": "17O", "quadrupole_coupling_size_MHz": 6.21, "highest_NQR_line_MHz": 1.86}, "O3": {"Vzz_1e21_V_per_m2": 10.4, "asymmetry": 0.01, "isotope": "17O", "quadrupole_coupling_size_MHz": 6.43, "highest_NQR_line_MHz": 1.93}, "O4": {"Vzz_1e21_V_per_m2": 9.21, "asymmetry": 0.16, "isotope": "17O", "quadrupole_coupling_size_MHz": 5.7, "highest_NQR_line_MHz": 1.7}, "O5": {"Vzz_1e21_V_per_m2": 10.5, "asymmetry": 0.2, "isotope": "17O", "quadrupole_coupling_size_MHz": 6.51, "highest_NQR_line_MHz": 1.94}, "O6": {"Vzz_1e21_V_per_m2": 10.2, "asymmetry": 0.13, "isotope": "17O", "quadrupole_coupling_size_MHz": 6.3, "highest_NQR_line_MHz": 1.88}, "O7": {"Vzz_1e21_V_per_m2": 10.8, "asymmetry": 0.39, "isotope": "17O", "quadrupole_coupling_size_MHz": 6.71, "highest_NQR_line_MHz": 1.96}, "O8": {"Vzz_1e21_V_per_m2": 10.1, "asymmetry": 0.25, "isotope": "17O", "quadrupole_coupling_size_MHz": 6.28, "highest_NQR_line_MHz": 1.86}, "O9": {"Vzz_1e21_V_per_m2": 10.3, "asymmetry": 0.44, "isotope": "17O", "quadrupole_coupling_size_MHz": 6.39, "highest_NQR_line_MHz": 1.85}}}, "structure": {"cell": {"a": 5.26, "b": 24.391, "c": 7.402, "beta": 116.52}, "sites": [["Sc", "4e", 0.1213, 0.16, 0.129], ["Sc", "4e", 0.1653, 0.0291, 0.3644], ["Te", "4e", 0.2213, 0.6164, 0.0203], ["Te", "4e", 0.445, 0.5643, 0.6025], ["Te", "4e", 0.5088, 0.2235, 0.8394], ["O", "4e", 0.0405, 0.5468, 0.9462], ["O", "4e", 0.0578, 0.6191, 0.1988], ["O", "4e", 0.1424, 0.7257, 0.4305], ["O", "4e", 0.1858, 0.6159, 0.6119], ["O", "4e", 0.1892, 0.5166, 0.4082], ["O", "4e", 0.3054, 0.184, 0.9485], ["O", "4e", 0.4163, 0.0908, 0.2914], ["O", "4e", 0.4207, 0.2034, 0.3704], ["O", "4e", 0.4651, 0.5278, 0.8363]], "relaxed_in": "r²SCAN", "starting_structure": "a measured one from the Crystallography Open Database"}, "ground_state": {"method": "r²SCAN", "program": "dft", "energy_above_hull_meV_per_atom": 7, "magnetic_order": "none"}, "notes_on_the_results": {"notes": ["Where the asymmetry is near 1, Vzz's sign and axis say little.", "The remaining notes are on the crystal's structure and ground state.", "The crystal lies 7 meV per atom above another structure of this formula, one built by analogy with a form of In₂Te₃O₉, in space group Pnma."]}, "run_times": {"this_property": ["r²SCAN single point with electric field gradients (56 atoms, 48 k-points): 40 s on 16 vCPUs (AMD EPYC)."]}}